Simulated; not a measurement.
{"formula": "Zn2Ti3O8", "space_group": "P4_332", "property": "point defect", "of": {"defect": "Li on Zn's site"}, "method": {"name": "r²SCAN supercell at one k-point, searched from several starting structures in PBEsol, corrected for its size, and set against HSE06's band edges", "program": "VASP 6.6.1, with our DFT code for the band edges and the permittivity, and pydefect 0.10.1 for the correction", "known_error": "Twenty-four acceptors' levels were 0.26 eV from measured ones on average, and mostly too deep; formation energies were 0.5 eV off for Schottky and Frenkel pairs, nearly all in halides, and a like calculation of neutral oxygen vacancies was 0.8 eV off."}, "notes": ["Its structure at a charge of +1 isn't described here, and may differ by bonds that are broken or made. Only the nearest neighbours are listed, so longer bonds may be left out. In such a compound of Ti, HSE06's gap may be too wide as well as too narrow, and the levels' depths err with it. The edges' error also passes into the formation energies of charged states, and of those with a shallow or localised carrier.", "The remaining notes are on the crystal's structure and ground state.", "In a wide-gap oxide of Ti, V, Nb, Ta, Mo or W, the gap in r²SCAN is typically 0 to 15% below the measured edge of absorption, by our tests."], "caution": "Some of these results are doubtful; see the notes after them.", "structure": {"cell": {"a": 8.375}, "sites": [["Zn", "8c", 0.2565, 0.2565, 0.2565], ["Ti", "12d", 0.125, 0.3628, 0.8872], ["O", "8c", 0.3916, 0.3916, 0.3916], ["O", "24e", 0.1071, 0.1397, 0.3911]], "relaxed_in": "r²SCAN", "starting_structure": "a calculated one from the Open Quantum Materials Database"}, "values": {"host_band_gap_eV": 4.42, "stable_charges": null, "transition_levels": [{"charges": "+2/+1", "above_valence_band_eV": null, "below_conduction_band_eV": null}, {"charges": "+1/-1", "above_valence_band_eV": null, "below_conduction_band_eV": null}], "formation_energy_with_fermi_level_at_valence_band_top_eV": {"+2": 0.43, "+1": null, "-1": 2.84}, "formation_energy_with_fermi_level_in_mid_gap_eV": 0.64, "growth_for_these_energies": {"favours_the_defect": "most", "chemical_potentials_from_elements_at_0_K_eV": {"Li": -3.21, "Zn": -2.27}, "in_equilibrium_with": ["O₂ gas at 1000 K and 1 bar", "solid TiO₂ from the Materials Project", "solid Li₂Zn₃Ti₆O₁₆ from the Materials Project"]}, "unpaired_electrons": {"+2": 1, "+1": 0, "-1": 0}}, "ground_state": {"method": "r²SCAN", "program": "our DFT code", "energy_above_hull_meV_per_atom": 0, "magnetic_order": "none"}, "notes_on_the_results": {"notes": ["Charges from +3 to −1 were calculated, in a supercell of 104 atoms whose images lie 11.8 Å apart. There, at one mean-value k-point, away from Γ, VASP relaxed 15 defect structures with PBEsol, and then, with r²SCAN, the best at each charge that the defect held. A relaxation stops, often at its first step in the second functional, once it is predicted to gain under 4 meV more in the first or 8 meV in the second, and that gain is counted. One that runs out of steps may have up to 50 meV left. The size correction (after Kumagai and Oba) uses a static permittivity of 23.", "Aligned by the mean electrostatic potential, HSE06's valence-band top lies 0.75 eV below r²SCAN's, and its conduction-band bottom 0.56 eV above r²SCAN's, whose gap is 3.11 eV with the supercell's settings. Unless it is said below, a deep level stays put while those edges move, so its depth changes by that edge's shift.", "At a charge of −1, it has 4 O at 1.98 Å, where Zn had 4 O at 1.95 Å. At a charge of +2, with one unpaired electron and 88% of the atoms' spin on two O, it has 4 O at 1.88 to 2.14 Å, where Zn had 4 O at 1.95 Å, and lies 0.3 Å off the site, and one O atom has moved 1.0 Å off its site, and two O have formed a bond of 1.34 Å.", "The following capture's numbers are only for information, and aren't settled, since one of its two states is never stable. At a charge of 0 the defect can capture an electron from the conduction-band bottom, which frees 3.81 eV. The atoms then move, by 2.0 amu^½ Å in mass-weighted distance, and give 1.25 eV to phonons, so the emission peaks at 2.56 eV. Of that relaxation, 0.30 eV is the correction for the cell's size, mostly for the ions' polarisation beyond it. The motion and its forces are only those within the cell. By the forces that set off that motion, the phonons' mean energy is 63 meV, and so the Huang–Rhys factor is 20. That makes the band 0.66 eV wide at half its height in the cold, and 0.72 eV at 300 K. The two states' parabolas cross 1.3 eV up, which is the classical barrier to capture without light. Any error in HSE06's gap passes into these energies. This capture is at the level (0/−1), 0.60 eV above the valence-band top and 3.81 eV below the conduction-band bottom. That isn't among the levels above, since the state at a charge of 0 misses being stable by 0.20 eV where it comes nearest. In that state the hole traps itself. 71% of its orbital is on one O. The O's 2 bonds to Ti, of 1.83 to 1.93 Å, lengthen by 0.18 Å, and its bond to Li, of 1.98 Å, hardly changes.", "The closed shell at a charge of +1 came out unstable beside a stable open one, from whose structure it wasn't started. So a lower form or spin of it may have been missed, and its energy and levels aren't settled.", "These numbers aren't settled, and are only for information. The charges that came out stable are +2 and −1. With the Fermi level at the valence-band top, the formation energy came out at 1.34 eV at a charge of +1. Counted from the valence-band top, the runs put the level (+2/−1) at 0.80 eV.", "With the Fermi level at the valence-band top, the formation energy is 2.24 eV at a charge of 0. By these runs that charge is never stable.", "O₂ is taken as no richer than at 1000 K and 1 bar, and all else is at 0 K. With the Fermi level less than 1.57 eV below the conduction-band bottom its energy is below zero, so it would form until it had pushed the Fermi level back.", "The remaining notes are on the crystal's structure and ground state.", "Learned potentials relaxed some other structures of this formula and put them higher, and DFT didn't calculate them, so one may still be lower."]}, "run_times": {"this_property": ["Our DFT code, r²SCAN single point (52 atoms, 3×3×3 k-mesh): 46 s on 4 vCPUs (Intel Xeon Platinum 8259CL).", "Our DFT code, HSE06 single point with band energies (52 atoms, 3×3×3 k-mesh, bands at 1 k-point): 3.3 min on 32 vCPUs (AMD EPYC).", "Our DFT code, r²SCAN single point with band energies (52 atoms, 32 k-points, bands at 4 k-points): 13 s on 16 vCPUs (AMD EPYC).", "Our DFT code, r²SCAN DFPT Γ-point phonons, permittivity and Born charges with their ground state (52 atoms, 3×3×3 k-mesh, further k-points of its own for the field's response): 6.8 min on 4 vCPUs (AMD EPYC 9R45).", "pydefect, finite-size charge corrections, 18 runs: 2 to 4 s each on 4 vCPUs (AMD EPYC), summing to 51 s.", "Its runs, timed or not, include those on the perfect crystal, and any on an element, but not those behind its hull of competing phases."]}}